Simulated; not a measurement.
{"formula": "CuCr2Se4", "space_group": "Fd-3m", "property": "vacancy", "of": {"defect": "Cr vacancy", "ends_as": "Cu on Cr's site, 4.3 Å from a vacancy of Cu", "charge": 0}, "method": {"name": "r²SCAN supercell, relaxed in a fixed cell", "program": "dft", "known_error": "In 25 pure metals the vacancy's energy was 0.3 eV from the measured one on average and up to 1.1 eV off; no alloy or metallic compound was checked, and of magnetic compounds only two oxides, whose O vacancies were 0.3 and 0.9 eV too high."}, "notes": ["It is in a ferromagnetic supercell of 56 atoms that repeats every 10.4 Å.", "In the compound the chemical potential of Cr is at most its element's, and wherever it is lower, the vacancy costs less by as much.", "The remaining notes are on the crystal's structure and ground state.", "Without a U, r²SCAN can turn an insulating sulfide or selenide with moments into a metal, as r²SCAN did GaV₄S₈ in our tests, though most such metals had no gap in HSE06 either.", "r²SCAN can give a metal moments that are too large, or that the real one lacks, and can choose the wrong order."], "structure": {"origin_choice": 2, "cell": {"a": 10.375}, "sites": [["Cu", "8a", 0.125, 0.125, 0.125], ["Cr", "16d", 0.5, 0.5, 0.5], ["Se", "32e", 0.2571, 0.2571, 0.2571]], "relaxed_in": "r²SCAN", "starting_structure": "a measured one from the Crystallography Open Database"}, "values": {"formation_energy_with_its_atom_put_in_its_element_eV": 3.61, "the_same_with_no_atom_moved_eV": 4.19, "element_as": "antiferromagnetic bcc Cr (space group Im-3m)", "change_of_net_moment_muB": -4.1}, "ground_state": {"method": "r²SCAN", "program": "dft", "energy_above_hull_meV_per_atom": 0, "magnetic_order": "ferromagnetic"}, "notes_on_the_results": {"notes": ["Relaxing moves the nearest atoms: 6 Se by under 0.01 Å on average. One Cu atom moves into the empty site and leaves its own, so the defect is an antisite, 4.3 Å from a vacancy of Cu. The distances that shorten by 0.4 Å or more, to under 3.6 Å, are 1 Cu–Se from 6.64 to 2.51 Å, 2 Cu–Se from 5.57 to 2.53 Å and 2 Cu–Se from 4.33 to 2.55 Å.", "A learned potential (PET-OMat) gave DFT its first guess, and found no other low minimum by pushing the atoms around this vacancy. The potential also relaxed nearby atoms of other elements into the empty site. Only its lowest result was a further starting structure for DFT, with one Cu moved in from 4.3 Å away. That led to the lowest form. No run began with a new bond between the anions around the site that the Cu left, which might lower the form with the moved Cu. A form with the site still empty could persist behind a barrier, which wasn't calculated. Such a search can miss a still lower form. Also relaxed: the same site from its first guess, 0.46 eV higher (its largest move is Se's 0.05 Å)."]}, "run_times": {"this_property": ["The learned potential PET-OMat, relaxations of a supercell with a vacancy (55 atoms, 1 defect position): 29 s on 16 vCPUs (AMD EPYC).", "r²SCAN relaxation in a fixed cell (55 atoms, 3×3×3 k-mesh, spin-polarised, 4 steps): 48 s on 16 vCPUs (AMD EPYC).", "r²SCAN single point, 3 runs (spin-polarised): from 12 s (14 atoms, 8×8×8 k-mesh) to 2.1 min (55 atoms, 128 k-points) on 16 vCPUs (AMD EPYC), summing to 3.0 min.", "r²SCAN single point (14 atoms, 108 k-points, spin-polarised): 18 s on 4 vCPUs (AMD EPYC).", "r²SCAN relaxation in a fixed cell, 2 runs (3×3×3 k-mesh, spin-polarised): 4.8 min (55 atoms, 5 steps) and 9.7 min (56 atoms, 4 steps) on 16 vCPUs (Intel Xeon).", "r²SCAN single point (55 atoms, 128 k-points, spin-polarised): 23 min on 16 vCPUs (Intel Xeon).", "r²SCAN single point (55 atoms, 3×3×3 k-mesh, spin-polarised): 25 min on 4 vCPUs (Intel Xeon).", "Together these used 13 vCPU-hours.", "Its runs, timed or not, include those on the perfect crystal, but not any shared ones behind its element's energy.", "Besides those, the learned potential PET-OMat, relaxations with an atom of another element moved into the empty site: 11 min on 16 vCPUs (AMD EPYC), for 64 vacancies at once."]}}